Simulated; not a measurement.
{"formula": "Y5Ru4Rh", "space_group": "P4/mmm", "property": "Bader charges", "method": {"name": "r²SCAN, with Bader's analysis of the density", "program": "our DFT code", "known_error": "In our tests on over 100 crystals, our DFT code's and VASP's mean charges of an element differed by 0.01 e in the median, and by about 0.3 e at most, in perchlorates, where our DFT code's match a calculation with all the electrons."}, "notes": ["A Bader charge is not an oxidation state: in a salt it's usually smaller, and in an alloy it also counts how the atoms share the space.", "Our own script averages the atoms' charges, and gives any maximum of the density on a bond between two like atoms of a non-metal or metalloid to those atoms.", "Electrons between the atoms, as in an electride, count as an atom's unless the density has a maximum there."], "values": {"mean_charges_e": {"Y": 1.52, "Ru": -1.53, "Rh": -1.5}, "mean_basin_volumes_Å3": {"Y": 14.4, "Ru": 24.8, "Rh": 24.8}}, "structure": {"cell": {"a": 3.398, "c": 16.959}, "sites": [["Y", "1a", 0, 0, 0], ["Y", "2g", 0, 0, 0.1993], ["Y", "2g", 0, 0, 0.398], ["Ru", "2h", 0.5, 0.5, 0.0998], ["Ru", "2h", 0.5, 0.5, 0.3008], ["Rh", "1d", 0.5, 0.5, 0.5]], "relaxed_in": "r²SCAN", "starting_structure": "a calculated one from the Alexandria database"}, "ground_state": {"method": "r²SCAN", "program": "our DFT code", "energy_above_hull_meV_per_atom": 22, "magnetic_order": "none"}, "run_times": {"this_property": ["Our DFT code, r²SCAN single point with Bader charges (10 atoms, 400 k-points): 25 s on 4 vCPUs (AMD EPYC)."]}}